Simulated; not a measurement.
{"formula": "K2UI2Cl4", "space_group": "C2/m", "property": "magnetic ground state among collinear orders", "method": {"name": "r²SCAN+U (U = 1 eV on uranium)", "program": "dft", "known_error": "On oxides and halides of Ce and uranium we have tested it on only two measured magnets, which are too few to give its error."}, "notes": ["The moments are spins alone, and a site's is that within a sphere whose radius is about 0.4 of its atom's shortest bond.", "The values with spin–orbit coupling rest on a further run, with no atom moved and the spins started along c. All the others leave it out. A small change in an actinide's spin doesn't show that the coupling matters little.", "The moments on uranium are the spins alone, without the orbital moment, which opposes the spin and is usually as large or larger. The real moments on uranium, and their order, may be quite different, or they may vanish.", "In our tests on UO₂, CeO₂ and CeF₃, the gap in r²SCAN+U was about 1 to 3 eV too narrow (against the measured gaps in Chen and Kaltsoyannis, J. Phys. Chem. C 126, 11426, 2022; Lukens et al., Chemical Science, 2023; and Itoh et al., Journal of Luminescence, 2009).", "With spin–orbit coupling a gap in r²SCAN+U is usually too narrow, so it needn't be nearer the real one than the gap without."], "caution": "Some of these results are doubtful; see the notes after them.", "structure": {"cell": {"a": 13.416, "b": 7.419, "c": 8.12, "beta": 123.46}, "sites": [["K", "4i", 0.2462, 0, 0.79], ["U", "2a", 0, 0, 0], ["I", "4i", 0.2574, 0, 0.3602], ["Cl", "8j", 0.0631, 0.2463, 0.844]], "relaxed_in": "r²SCAN+U (U = 1 eV on uranium)", "starting_structure": "a calculated one from the Alexandria database"}, "values": {"magnetic_order": "ferromagnetic", "kind_of_order_is_decided_in_this_method": false, "net_moment_μB_per_formula_unit": 2.0, "magnetisation_T": 0.069, "site_moments_μB": {"U": 1.87}, "with_spin_orbit": {"sizes_of_spin_moments_μB": {"U": 1.76}, "net_spin_moment_μB_per_formula_unit": 1.9}, "without_it_on_the_same_k_points": {"sizes_of_spin_moments_μB": {"U": 1.87}, "net_spin_moment_μB_per_formula_unit": 2.0}, "list_of_orders": [{"order": "parallel spins", "energy_meV_per_magnetic_atom": 0}, {"order": "spins opposed in all of the U–U pairs at 7.42 Å, half at 7.67 Å and half at 8.04 Å", "energy_meV_per_magnetic_atom": 0.0}, {"order": "spins opposed in none of the U–U pairs at 7.42 Å, none at 7.67 Å and all at 8.04 Å", "energy_meV_per_magnetic_atom": 0.0}, {"order": "spins opposed in none of the U–U pairs at 7.42 Å, all at 7.67 Å and none at 8.04 Å", "energy_meV_per_magnetic_atom": 0.1}]}, "ground_state": {"method": "r²SCAN+U", "program": "dft", "energy_above_hull_meV_per_atom": 9}, "notes_on_the_results": {"notes": ["By their coarse meshes of k-points, the list's energies can be several meV off.", "The magnetic order is undecided, since the lowest states are too close to rank with confidence. One of them has opposed spins and no net moment, and the values are for another. The spins lie 7.4 Å or more apart and hardly couple, so they would be paramagnetic at all but the lowest temperatures.", "This is the lowest state found from six collinear starts. The list's distances and energies, per U, are from rougher runs with fewer k-points, on the structure relaxed from parallel spins. With the full k-points, and relaxed only where that promised a gain, the best other state lies within 0.1 meV per U of it. The gap depends on the order: in r²SCAN+U and on the same k-points, another state, with opposed spins and no net moment, has a gap that is 0.08 eV wider. The list leaves out further states, from +0.1 up.", "The electrons with a U may settle in several states, and this is the lowest that a search found in this cell."]}}